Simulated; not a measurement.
{"formula": "Y5Ge2Sb2", "space_group": "Cmce", "property": "Bader charges", "method": {"name": "r²SCAN+rVV10, with Bader's analysis of the density", "program": "our DFT code", "known_error": "In our tests on over 100 crystals, our DFT code's and VASP's mean charges of an element differed by 0.01 e in the median, and by about 0.3 e at most, in perchlorates, where our DFT code's match a calculation with all the electrons."}, "notes": ["Sites are numbered by element in the order of the structure's list, and are given only where an element's atoms differ by 0.05 e or more.", "A Bader charge is not an oxidation state: in a salt it's usually smaller, and in an alloy it also counts how the atoms share the space.", "Our own script averages the atoms' charges, and gives any maximum of the density on a bond between two like atoms of a non-metal or metalloid to those atoms.", "Electrons between the atoms, as in an electride, count as an atom's unless the density has a maximum there.", "The values leave out spin–orbit coupling."], "values": {"mean_charges_e": {"Y": 1.59, "Ge": -2.09, "Sb": -1.87}, "charges_of_unlike_sites_e": {"Y1": 1.5, "Y2": 1.61}, "mean_basin_volumes_Å3": {"Y": 17.2, "Ge": 32.6, "Sb": 42.4}}, "structure": {"cell": {"a": 15.067, "b": 7.909, "c": 7.931}, "sites": [["Y", "4a", 0, 0, 0], ["Y", "16g", 0.1271, 0.1625, 0.3384], ["Ge", "8f", 0, 0.1418, 0.6405], ["Sb", "8d", 0.2043, 0, 0]], "relaxed_in": "r²SCAN+rVV10", "starting_structure": "a calculated one from the Materials Project"}, "ground_state": {"method": "r²SCAN+rVV10", "program": "our DFT code", "energy_above_hull_meV_per_atom": 5, "magnetic_order": "none"}, "run_times": {"this_property": ["Our DFT code, r²SCAN+rVV10 single point with Bader charges (18 atoms, 200 k-points): 27 s on 16 vCPUs (AMD EPYC)."]}}